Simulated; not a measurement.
{"formula": "CaAg2PuS4", "space_group": "I-4m2", "property": "magnetic ground state among collinear orders", "method": {"name": "r²SCAN", "program": "dft", "known_error": "On compounds of Ce, Yb and the actinides in our tests, it told rightly whether a magnet has a net moment or is an antiferromagnet in 29 of 41, and gave moments to 30 of 43 that have no magnetic order."}, "notes": ["The moments are spins alone, and a site's is that within a sphere whose radius is about 0.4 of its atom's shortest bond.", "A label such as Ag2 counts that element's sites, in the structure's order.", "The values with spin–orbit coupling rest on a further run, with no atom moved and the spins started along c. All the others leave it out. A small change in an actinide's spin doesn't show that the coupling matters little.", "The polarisation is averaged over about 0.1 eV.", "A partly filled 5f shell has several states in r²SCAN, and a calculation can end in one that is up to 0.1 eV per atom above the lowest, with another gap and another ranking of the magnetic orders.", "The moments on plutonium are the spins alone, without the orbital moment, which opposes the spin and is usually as large or larger. The real moments on plutonium, and their order, may be quite different, or they may vanish. With five 5f electrons plutonium's real moment is about 1 μB at most, and with six it is zero, so a larger spin here doesn't mean a larger real moment.", "r²SCAN puts the filled 5f levels of plutonium too high and the empty ones too low, which can close a gap, and then makes its magnetic order and spin polarisation unreliable.", "r²SCAN can give a metal moments that are too large, or that the real one lacks, and can choose the wrong order."], "caution": "Some of these results are doubtful; see the notes after them.", "structure": {"cell": {"a": 5.456, "c": 11.703}, "sites": [["Ag", "2a", 0, 0, 0], ["Ag", "2c", 0, 0.5, 0.25], ["Ca", "2b", 0, 0, 0.5], ["Pu", "2d", 0, 0.5, 0.75], ["S", "4e", 0, 0, 0.2576], ["S", "4f", 0, 0.5, 0.5178]], "relaxed_in": "r²SCAN", "starting_structure": "a calculated one from the Alexandria database"}, "values": {"magnetic_order": "ferromagnetic", "kind_of_order_is_decided_in_this_method": false, "net_moment_μB_per_formula_unit": 4.21, "magnetisation_T": 0.28, "site_moments_μB": {"Ag2": -0.04, "Pu": 4.29, "S1": -0.09, "S2": -0.06}, "spin_polarisation_at_fermi_level_percent": 73, "with_spin_orbit": {"sizes_of_spin_moments_μB": {"Pu": 4.05}, "net_spin_moment_μB_per_formula_unit": 3.99}, "without_it_on_the_same_k_points": {"sizes_of_spin_moments_μB": {"Pu": 4.28}, "net_spin_moment_μB_per_formula_unit": 4.17}, "list_of_orders_from_another_structure_or_filling": [{"order": "spins opposed in half of the Pu–Pu pairs at 5.44 Å and half at 7.02 Å", "energy_meV_per_magnetic_atom": -165}, {"order": "spins opposed in all of the Pu–Pu pairs at 5.44 Å and half at 7.02 Å", "energy_meV_per_magnetic_atom": -120}, {"order": "spins opposed in none of the Pu–Pu pairs at 5.44 Å and all at 7.02 Å", "energy_meV_per_magnetic_atom": -5.3}, {"order": "parallel spins", "energy_meV_per_magnetic_atom": 0}]}, "ground_state": {"method": "r²SCAN", "program": "dft", "energy_above_hull_meV_per_atom": 33}, "notes_on_the_results": {"notes": ["By their coarse meshes of k-points, the list's energies can be several meV off.", "The magnetic order is undecided, since the lowest states are too close to rank with confidence. One of them has opposed spins and no net moment, and the values are for another. The pairs that S bridges at over 140° are Pu–S–Pu at 5.46 Å (176°).", "This is the lowest state found from six collinear starts. The list's distances and energies, per Pu, are from rougher runs with fewer k-points, on the structure to which parallel spins first relaxed. With the two compared states relaxed and with the full k-points, the best other state lies 2.5 meV per Pu higher.", "Parallel spins gain 171 meV per Pu on leaving the crystal's symmetry, under which the electrons share a degenerate level's orbitals equally. That comes from filling some of those orbitals rather than others, together with the distortion, and mostly from the filling if the atoms hardly move.", "Spin–orbit coupling, which the search of orders leaves out, splits an f shell's levels by itself, so the real crystal may gain nothing by distorting.", "A distortion to a lower symmetry strains the crystal by up to 0.8% and shifts atoms by up to 0.05 Å, which is averaged out in the structure that is given.", "The list is from before parallel spins gained 171 meV per Pu, so its differences hold much of that gain, and aren't couplings of the spins."]}}